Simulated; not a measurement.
{"formula": "La2Zn2Ga", "space_group": "C2/m", "property": "relaxed structure and formation energy", "method": {"name": "r²SCAN", "program": "dft", "known_error": "On alloys and other crystals with few anions or none in our tests, it missed measured formation enthalpies by 0.05 eV per atom and volumes by 1.5% on average. Its competing phases and elements may have used any of our builds. Put on one zero, their energies agreed within 0.13 meV per atom in nine of ten, but about one magnetic run in fifty ended in another state."}, "notes": ["DFT took every step of the relaxation. No distortion of lower symmetry was looked for, except any that an order of spins or orbitals brings, so the crystal may be unstable against one.", "The hull is built from a list of measured and predicted phases of these elements, in the same method. Most of those were relaxed by a learned potential and then loosely by DFT, which in a few left the potential's cell as it was.", "The states at the Fermi level are averaged over about 0.1 eV.", "A label such as La1 counts that element's sites, in the structure's order.", "The formation energy is relative to double hcp La, hcp Zn and α-Ga."], "caution": "Some of these results are doubtful; see the notes after them.", "structure": {"cell": {"a": 11.113, "b": 4.617, "c": 10.246, "beta": 114.2}, "sites": [["La", "4i", 0.0834, 0, 0.3656], ["La", "4i", 0.1861, 0, 0.0552], ["Zn", "4i", 0.3911, 0, 0.3832], ["Zn", "4i", 0.4832, 0, 0.8665], ["Ga", "4i", 0.2313, 0, 0.7131]], "relaxed_in": "r²SCAN", "before_relaxation": {"source": "a calculated one from the Alexandria database", "space_group": "C2/m", "cell": {"a": 11.013, "b": 4.669, "c": 10.222, "beta": 113.12}, "sites": [["La", "4i", 0.0818, 0, 0.3665], ["La", "4i", 0.1847, 0, 0.0584], ["Zn", "4i", 0.3896, 0, 0.3839], ["Zn", "4i", 0.4894, 0, 0.8643], ["Ga", "4i", 0.2338, 0, 0.713]]}}, "values": {"formation_energy_eV_per_atom": -0.459, "energy_above_hull_meV_per_atom": 57, "cohesive_energy_eV_per_atom": 3.19, "band_gap_eV": 0.0, "states_at_fermi_level_per_eV_per_atom": 0.7, "unenhanced_sommerfeld_coefficient_mJ_per_K2_per_mol_of_atoms": 1.66, "density_g_per_cm3": 6.63, "volume_Å3_per_atom": 23.98, "magnetic_order": "ferromagnetic", "kind_of_order_is_decided_in_this_method": false, "net_moment_μB_per_formula_unit": 0.59, "dimensions_of_bonding": 3, "is_polar": false, "nearest_neighbours_Å": {"Zn–Ga": 2.59, "Zn–Zn": 2.6, "La–La": 3.15, "La–Zn": 3.18}, "neighbours": {"La1": "7 Zn at 3.18 to 3.38 Å, 4 Ga (2 at 3.25 and 2 at 3.40 Å) and 2 La at 3.79 and 3.90 Å", "La2": "4 La (2 at 3.15, 1 at 3.79 and 1 at 3.82 Å), 3 Ga (2 at 3.17 and 1 at 3.74 Å) and 6 Zn at 3.19 to 3.42 Å", "Zn1": "1 Zn at 2.62 Å, 2 Ga at 2.66 Å and 6 La at 3.19 to 3.38 Å", "Zn2": "1 Ga at 2.59 Å, 1 Zn at 2.60 Å (Ga–Zn–Zn 107°) and 7 La at 3.18 to 3.42 Å [1 more Zn at 3.38 Å]", "Ga": "3 Zn (1 at 2.59 and 2 at 2.66 Å) and 7 La at 3.17 to 3.74 Å"}, "lowest_mixture_of_other_formulas": [{"formula": "LaZn2", "space_group": "Imma", "share_of_atoms": 0.6, "formation_energy_eV_per_atom": -0.4, "structure_is_from": "the Materials Project"}, {"formula": "LaGa", "space_group": "Cmcm", "share_of_atoms": 0.4, "formation_energy_eV_per_atom": -0.69, "structure_is_from": "the Materials Project"}], "energy_above_that_mixture_meV_per_atom": 57, "lower_form_from_a_second_start": {"space_group": "C2/m", "cell": {"a": 10.789, "b": 4.624, "c": 11.177, "beta": 118.62}, "sites": [["La", "4i", 0.0263, 0, 0.3409], ["La", "4i", 0.2025, 0, 0.1107], ["Zn", "4i", 0.3595, 0, 0.4453], ["Zn", "4i", 0.5036, 0, 0.8874], ["Ga", "4i", 0.2738, 0, 0.6561]]}}, "notes_on_the_results": {"notes": ["A second start reached a lower form with another magnetic state, so the kind of order isn't decided.", "Started from a learned potential's guess instead, DFT relaxes the crystal into another form, with space group C2/m and 24.47 Å³ per atom, which is 23 meV per atom lower. That form has no moments.", "Neighbours in that form: La1 has 7 Zn at 3.12 to 3.46 Å, 4 Ga (2 at 3.15 and 2 at 3.25 Å) and 4 La (2 at 3.86 and 2 at 3.94 Å). La2 has 6 Zn at 3.16 to 3.32 Å, 2 Ga at 3.40 Å and 6 La at 3.85 to 3.94 Å. Zn1 has 1 Zn at 2.67 Å, 3 Ga (2 at 2.67 and 1 at 2.91 Å) and 6 La at 3.12 to 3.46 Å. Zn2 has 1 Zn at 2.56 Å, 1 Ga at 2.59 Å (Zn–Zn–Ga 121°) and 7 La at 3.16 to 3.34 Å. Ga has 4 Zn (1 at 2.59, 2 at 2.67 and 1 at 2.91 Å) and 6 La (2 at 3.15, 2 at 3.25 and 2 at 3.40 Å).", "The other values and the later notes are of the crystal, and not of that form.", "Another structure of this formula, one from Alexandria in space group C2/m too but with its atoms arranged differently, lies 23 meV per atom below the crystal. That structure has a formation energy of −0.482 eV per atom and 24.5 Å³ per atom, and is listed with 10 atoms in its primitive cell. On its own mesh of k-points, that structure's gap is zero in r²SCAN.", "The magnetic order is undecided, since the lowest states are too close to rank with confidence. DFT often gives a metal weak moments that the real one lacks, so this one's may not be real."]}, "run_times": {"relaxation_and_ground_state": ["The learned potential PET-MAD, first guess at the structure, which DFT may not use (10 atoms): 17 s on 4 vCPUs (AMD EPYC).", "r²SCAN single point, 5 runs (10 atoms): from 10 s (128 k-points, light settings) to 53 s (50 k-points, spin-polarised) on 4 vCPUs, summing to 2.6 min.", "r²SCAN single point, 19 runs: from 10 s (10 atoms, 128 k-points, spin-polarised, light settings) to 1.7 min (10 atoms, 450 k-points, spin-polarised) on 16 vCPUs, summing to 11 min.", "r²SCAN relaxation, 5 runs (10 atoms): from 25 s (450 k-points, 7 steps) to 49 s (192 k-points, spin-polarised, 4 steps) on 16 vCPUs, summing to 2.8 min.", "r²SCAN single point with band energies (10 atoms, 450 k-points, bands at 278 k-points, spin-polarised): 2.0 min on 16 vCPUs (Intel Xeon).", "Together these used 4.3 vCPU-hours."]}}